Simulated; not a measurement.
{"formula": "TmAgS2", "space_group": "I4_1md", "property": "relaxed structure and formation energy", "method": {"name": "r²SCAN", "program": "our DFT code", "known_error": "On compounds of trivalent lanthanides with 4f in the core in our tests, it missed measured volumes by 1.5% and five formation enthalpies by 0.1 eV per atom on average. Its competing phases and elements may have used one too. Put on one zero, their energies agreed within 0.13 meV per atom in nine of ten, but about one magnetic run in fifty ended in another state."}, "notes": ["A learned potential took the relaxation's first steps, and DFT finished it. No distortion of lower symmetry was looked for, except any that an order of spins or orbitals brings, so the crystal may be unstable against one.", "The hull is built from a list of measured and predicted phases of these elements, in the same method. Most of those were relaxed by a learned potential and then loosely by DFT, which in a few left the potential's cell as it was.", "A label such as S1 counts that element's sites, in the structure's order.", "A real form can lie above another if it is made at high pressure or temperature. DFT can also misrank two forms, as r²SCAN puts rutile above anatase, and hcp Co above bcc.", "Tm is calculated as trivalent, with its 4f electrons held in the core, so their moment and levels are left out. Its PAW file is pslibrary's, regenerated with an added f projector that was set by agreement with VASP.", "Holding 4f in the core leaves false steps in formation energy from one lanthanide to the next. The energy above the hull mostly cancels these steps. A frozen 4f shell overstates the lanthanides' contraction. In our r²SCAN tests against measured cells, insulators' volumes were typically 2% too large with Pr or Nd and 1 to 2% too small with Dy to Tm, against 0.5% too large with Y, La or Lu. Tm's empty 4f level may really lie below the conduction band, and narrow the gap.", "r²SCAN puts Cu's and Ag's filled d levels too high, so such a compound's gap is typically 0.6 to 1.1 eV too narrow, and can close."], "values": {"formation_energy_eV_per_atom": -1.55, "energy_above_hull_meV_per_atom": 18, "band_gap_eV": 1.32, "gap_is_direct": false, "least_direct_gap_eV": 2.61, "density_g_per_cm3": 6.66, "volume_Å3_per_atom": 21.26, "magnetic_order_without_4f_moments": "none", "dimensions_of_bonding": 3, "is_polar": true, "nearest_neighbours_Å": {"Tm–S": 2.67, "Ag–S": 2.68}, "neighbours": {"Ag": "5 S (2 at 2.68, 1 at 2.77 and 2 at 2.78 Å) [AgS₅ square pyramid]", "Tm": "6 S (1 at 2.67, 4 at 2.69 and 1 at 2.72 Å) [TmS₆ octahedron, angles 84 to 96°]", "S1": "3 Ag (2 at 2.68 and 1 at 2.77 Å) and 3 Tm (2 at 2.69 and 1 at 2.72 Å)", "S2": "3 Tm (1 at 2.67 and 2 at 2.69 Å) and 2 Ag at 2.78 Å"}, "shortest_distances_of_other_pairs_Å": {"Ag–Tm": 3.68, "Ag–Ag": 4.0, "Tm–Tm": 4.0}, "lowest_mixture_of_other_formulas": [{"formula": "Tm2S3", "space_group": "Ia-3", "share_of_atoms": 0.625, "formation_energy_eV_per_atom": -2.407, "structure_is_from": "the Materials Project"}, {"formula": "Ag2S", "space_group": "Cmcm", "share_of_atoms": 0.375, "formation_energy_eV_per_atom": -0.125, "structure_is_from": "the Materials Project"}], "energy_above_that_mixture_meV_per_atom": 1}, "structure": {"cell": {"a": 5.354, "c": 11.871}, "sites": [["Ag", "4a", 0, 0, 0], ["Tm", "4a", 0, 0, 0.4624], ["S", "4a", 0, 0, 0.233], ["S", "4a", 0, 0, 0.6876]], "relaxed_in": "r²SCAN", "before_relaxation": {"source": "a calculated one from the Materials Project", "space_group": "I4_1md", "cell": {"a": 5.347, "c": 11.878}, "sites": [["Ag", "4a", 0, 0, 0], ["Tm", "4a", 0, 0, 0.462], ["S", "4a", 0, 0, 0.2325], ["S", "4a", 0, 0, 0.6869]]}}, "notes_on_the_results": {"notes": ["Through its 5 S, Ag shares edges with 6 Tm, and corners with 8 Ag (Ag–S–Ag 94 to 171°) and 3 Tm. Through its 6 S, Tm shares edges with 6 Ag and 4 Tm, and corners with 3 Ag and 4 Tm (Tm–S–Tm 167 to 170°).", "The formation energy is relative to fcc Ag, hcp Tm (taken without spin, though weak 5d moments would lower that metal by about 25 meV per atom in r²SCAN with 4f frozen) and orthorhombic S₈.", "The crystal lies 18 meV per atom above another structure of this formula, one built by analogy in space group Pnma. That structure has a formation energy of −1.568 eV per atom and 22.0 Å³ per atom, and is listed with 16 atoms in its primitive cell. On its own mesh of k-points, that structure's gap is 2.5 eV in r²SCAN.", "The relaxed crystal is itself among the listed phases, one from the Materials Project, and the Materials Project or the COD lists a sample in its space group.", "No moments survive from a start with parallel spins.", "The band gap is indirect, from the zone-boundary point k = (0.5, 0.5, 0) to Γ. The least direct gap lies at Γ. Here k is in the reciprocal axes of the conventional cell."]}, "run_times": {"relaxation_and_ground_state": ["Our DFT code, r²SCAN single point, 2 runs (8 atoms): 11 s (245 k-points) and 13 s (75 k-points, spin-polarised) on 4 vCPUs (AMD EPYC).", "Our DFT code, r²SCAN relaxation (8 atoms, 75 k-points, 6 steps): 12 s on 4 vCPUs (AMD EPYC).", "Our DFT code, r²SCAN single point with band energies, 2 runs (8 atoms, 75 k-points): 9 s (bands at 21 k-points) and 13 s (bands at 62 k-points) on 4 vCPUs (AMD EPYC).", "Together these used 3.9 vCPU-minutes."]}}